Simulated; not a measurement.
{"formula": "Sn2Se3S", "space_group": "P-1", "property": "Seebeck coefficient against doping and temperature", "of": {"carriers": "electrons"}, "method": {"name": "Boltzmann equation at a constant relaxation time, on r²SCAN's bands with spin–orbit coupling and without rVV10", "program": "The DFT code and BoltzTraP2 26.3.1", "known_error": "In our tests on 18 doped crystals with gaps under 1 eV in r²SCAN, it missed 76 measured coefficients by 24 μV/K in the median, and nine in ten by under 100."}, "notes": ["BoltzTraP2 interpolated the bands from 612 k-points that symmetry leaves distinct, and misses further points near the edges by about 3 meV.", "Each mass is that of one parabolic band with as many electrons and the same conductivity or Seebeck coefficient. Those are of the electrons alone, and count the undoped crystal's own among them.", "The values without an axis are for grains of all orientations side by side. In so low a symmetry the axes are the conductivity's principal ones, which are found anew at each doping and temperature.", "While one sign of carrier conducts, the coefficient depends on how the relaxation time changes with energy, and not on its length. The second set of values has scattering in proportion to the density of states, which in doped crystals missed measurements by more, nearly always falling short, and sometimes had the wrong sign.", "The highest power factor is sought among the dopings of 10¹⁷ to 10²¹ per cm³ that give the coefficient the carriers' own sign, and leave the Fermi level within 0.5 eV of the gap.", "Doping only moves the Fermi level in the static crystal's bands, which is crude at 10²¹ per cm³. Phonon drag and polarons are left out, and whether the crystal can be so doped or so heated isn't calculated."], "caution": "Some of these results are doubtful; see the notes after them.", "structure": {"cell": {"a": 6.661, "b": 7.566, "c": 7.566, "alpha": 60.01, "beta": 73.25, "gamma": 89.72}, "sites": [["Sn", "2i", 0.0006, 0.0001, 0.2527], ["Sn", "2i", 0.001, 0.502, 0.7486], ["Se", "2i", 0.251, 0.8739, 0.9988], ["Se", "2i", 0.2525, 0.3744, 0.4983], ["Se", "2i", 0.2526, 0.3753, 0.9988], ["S", "2i", 0.2273, 0.8705, 0.5073]], "relaxed_in": "r²SCAN+rVV10", "starting_structure": "a calculated one from the Open Quantum Materials Database"}, "values": {"net_doping_per_cm3": [1e+18, 1e+19, 1e+20, 1e+21], "seebeck_coefficient_microvolt_per_K": {"300 K": [-467, -273, -107, -22], "600 K": [-543, -362, -176, -47], "900 K": [-323, -378, -221, -72]}, "seebeck_coefficient_with_scattering_by_density_of_states_microvolt_per_K": {"300 K": [-398, -214, -74, -12], "600 K": [-499, -308, -132, -20], "900 K": [-419, -348, -172, -33]}, "seebeck_coefficient_by_axis_microvolt_per_K": {"best conducting": {"300 K": [-462, -269, -106, -26], "600 K": [-544, -360, -176, -52], "900 K": [-333, -383, -223, -78]}, "second": {"300 K": [-473, -278, -108, -25], "600 K": [-549, -365, -178, -51], "900 K": [-370, -388, -226, -77]}, "third": {"300 K": [-467, -273, -106, -6], "600 K": [-533, -358, -171, -24], "900 K": [-237, -352, -208, -45]}}, "conductivity_over_relaxation_time_1e18_per_ohm_m_s": {"300 K": [0.075, 0.75, 7.4, 58], "600 K": [0.076, 0.73, 7.2, 58], "900 K": [0.34, 0.8, 6.9, 56]}, "conductivity_over_relaxation_time_by_axis_1e18_per_ohm_m_s": {"best conducting": {"300 K": [0.09, 0.89, 8.6, 73], "600 K": [0.089, 0.86, 8.4, 72], "900 K": [0.39, 0.93, 8.1, 70]}, "second": {"300 K": [0.081, 0.82, 8.3, 72], "600 K": [0.085, 0.82, 8.1, 71], "900 K": [0.38, 0.91, 7.9, 70]}, "third": {"300 K": [0.054, 0.54, 5.2, 30], "600 K": [0.054, 0.52, 5.0, 30], "900 K": [0.25, 0.55, 4.7, 29]}}, "undoped_seebeck_coefficient_microvolt_per_K": {"600 K": -382, "900 K": -292}, "undoped_seebeck_coefficient_with_scattering_by_density_of_states_microvolt_per_K": {"600 K": -615, "900 K": -426}, "undoped_seebeck_coefficient_by_axis_microvolt_per_K": {"best conducting": {"600 K": -392, "900 K": -302}, "second": {"600 K": -454, "900 K": -349}, "third": {"600 K": -268, "900 K": -193}}, "undoped_conductivity_over_relaxation_time_1e18_per_ohm_m_s": {"600 K": 0.017, "900 K": 0.31}, "undoped_conductivity_over_relaxation_time_by_axis_1e18_per_ohm_m_s": {"best conducting": {"600 K": 0.02, "900 K": 0.36}, "second": {"600 K": 0.018, "900 K": 0.34}, "third": {"600 K": 0.013, "900 K": 0.23}}, "undoped_carriers_of_each_sign_per_cm3": {"600 K": 1.9e+17, "900 K": 3.7e+18}, "fermi_level_above_the_conduction_band_bottom_eV": {"300 K": [-0.07, 0.0, 0.1, 0.41], "600 K": [-0.2, -0.08, 0.07, 0.4], "900 K": [-0.24, -0.16, 0.03, 0.39]}, "conductivity_mass_in_electron_masses": {"300 K": [0.38, 0.38, 0.38, 0.48], "600 K": [0.39, 0.39, 0.39, 0.49], "900 K": [0.4, 0.4, 0.41, 0.5]}, "seebeck_mass_in_electron_masses": {"300 K": [0.81, 0.82, 0.84, 0.74], "600 K": [0.83, 0.83, 0.83, 0.79], "900 K": [0.83, 0.83, 0.83, 0.83]}, "highest_power_factor_over_relaxation_time_1e10_W_per_m_K2_s": {"300 K": 8.6, "600 K": 23, "900 K": 38}, "doping_at_that_power_factor_per_cm3": {"300 K": 7e+19, "600 K": 2e+20, "900 K": 3e+20}, "seebeck_coefficient_at_that_power_factor_microvolt_per_K": {"300 K": -133, "600 K": -140, "900 K": -149}, "gap_of_these_bands_eV": 0.7}, "ground_state": {"method": "r²SCAN+rVV10", "program": "dft", "energy_above_hull_meV_per_atom": 10, "magnetic_order": "none"}, "notes_on_the_results": {"notes": ["The undoped crystal's own electrons and holes change the coefficient by 10 μV/K or more up to 10¹⁸ per cm³ at 600 K and up to 10¹⁹ at 900 K, and the second set's often at heavier doping and lower temperature too. Those values hang on the gap, and on giving electrons and holes the same relaxation time. r²SCAN usually makes a gap too narrow. HSE06 gives these bands a gap of 1.06 eV.", "The bands have a gap of 0.70 eV, against a gap of 0.74 eV without spin–orbit coupling.", "Within 0.3 eV of their bottom, the conduction bands have minima at the zone-boundary point k = (0.5, 0, 0) (one valley, shared by 2 bands) and at Γ (one valley, 0.01 eV higher). Here k is in the reciprocal axes of the conventional cell. Valleys with a barrier of under 15 meV between them count as one.", "The undoped values hang on the gap, and the coefficient above all on the assumption that electrons and holes have the same relaxation time. At 300 K the gap is too wide for the sums to give them.", "The remaining notes are on the crystal's structure and ground state.", "At its size, the gap in r²SCAN+rVV10 is typically 20 to 40% too narrow, by our tests, and can be under half the real one."]}, "run_times": {"this_property": ["r²SCAN single point (12 atoms, 36 k-points): 12 s on 4 vCPUs (AMD EPYC).", "r²SCAN single point (12 atoms, 144 k-points): 14 s on 16 vCPUs (AMD EPYC).", "r²SCAN single point with band energies, 2 runs (12 atoms, 64 k-points): 13 s (bands at 67 k-points) and 22 s (bands at 246 k-points) on 16 vCPUs (AMD EPYC).", "r²SCAN+SOC single point with band energies, 5 runs (12 atoms, 64 k-points): from 47 s (bands at 134 k-points) to 2.3 min (bands at 153 k-points) on 16 vCPUs, summing to 8.5 min.", "BoltzTraP2, band interpolation and Boltzmann transport (12 atoms, 14 bands, 612 irreducible k-points): 9 s on 4 vCPUs (Intel Xeon).", "BoltzTraP2, band interpolation and search for valleys (12 atoms, 14 bands, 612 irreducible k-points): 6 s on 4 vCPUs (Intel Xeon).", "Together these used 2.5 vCPU-hours."]}}